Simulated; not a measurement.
{"formula": "HfZr2", "space_group": "P-62m", "property": "electric field gradients and quadrupole couplings", "method": {"name": "r²SCAN", "program": "dft", "known_error": "In our tests on 74 crystals, 83 quadrupole couplings of various elements lay typically 10% from the measured ones, and within 25% four times in five, though small ones can be far off."}, "notes": ["The gradients are for atoms at rest. Vzz is the tensor's principal value of largest size. A coupling is the size of eQVzz/h, for the isotope's tabulated quadrupole moment Q (Stone, IAEA, INDC(NDS)-0833, 2021). A site's number counts its element's sites in the structure's order.", "Spin–orbit coupling is left out, which can move the gradients at and beside Hf. In our tests it moved some heavy elements' by next to nothing, and Bi's in Bi₂Se₃ by over half."], "caution": "Some of these results are doubtful; see the notes after them.", "values": {"sites": {"Hf": {"Vzz_1e21_V_per_m2": 9.72, "asymmetry": 0.0, "Vzz_axis": "along c", "isotope": "177Hf", "quadrupole_coupling_size_MHz": 792, "highest_NQR_line_MHz": 170}, "Zr1": {"Vzz_1e21_V_per_m2": 6.03, "asymmetry": 0.0, "isotope": "91Zr", "quadrupole_coupling_size_MHz": 25.7, "highest_NQR_line_MHz": 7.7}, "Zr2": {"Vzz_1e21_V_per_m2": 4.02, "asymmetry": 0.16, "isotope": "91Zr", "quadrupole_coupling_size_MHz": 17.1, "highest_NQR_line_MHz": 5.11}}}, "structure": {"cell": {"a": 5.596, "c": 5.113}, "sites": [["Hf", "2c", "1/3", "2/3", 0], ["Zr", "1a", 0, 0, 0], ["Zr", "3g", 0.3368, 0, 0.5]], "relaxed_in": "r²SCAN", "starting_structure": "a calculated one from the Open Quantum Materials Database"}, "ground_state": {"method": "r²SCAN", "program": "dft", "energy_above_hull_meV_per_atom": 41, "magnetic_order": "none"}, "notes_on_the_results": {"notes": ["At Zr1 and Zr2, a coarser mesh of k-points may change the gradient by up to a quarter, or by 0.04 × 10²¹ V/m² where it is small.", "The remaining notes are on the crystal's structure and ground state.", "The crystal lies 41 meV per atom above another structure of this formula, one from OQMD in space group P6/mmm."]}, "run_times": {"this_property": ["r²SCAN single point with electric field gradients (6 atoms, 3,600 k-points): 18 s on 16 vCPUs (AMD EPYC).", "r²SCAN single point with electric field gradients (6 atoms, 1,872 k-points): 32 s on 4 vCPUs (AMD EPYC).", "Together these used 6.9 vCPU-minutes."]}}